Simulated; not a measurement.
{"material": "amorphous Hf₂Si₂O₅N₂", "defect": "interstitial Ag", "method": "These results are calculated by density functional theory, in the hybrid HSE06 unless a key names another functional. The film is modelled by 6 periodic cells, with no surface, which were chosen from 12 for a low energy, a wide gap and few dangling bonds. First the learned potential PET-MAD-S 1.6 quenched them from the melt at about 70 K/ps, with springs to keep hot anions from pairing. r²SCAN then aged each by keeping whichever of over 100 local disturbances lowered it, and r²SCAN+rVV10 relaxed it to zero stress. Plain r²SCAN then relaxed its atoms once more. Each site is a random hollow of a cell. The film only relaxes about the defect, and isn't melted or annealed with it, so an impurity that was there during growth may be bonded otherwise. The search can move the defect by a bond or more, and to another place at each charge. Our plane-wave PAW DFT code relaxed each charge at fixed volume and spin, first in r²SCAN (500 eV) from distorted starts and from the neighbouring charges' structures, and then in HSE06 (450 eV) from the best of those, and at some sites also from the bond that two holes make in the cell with nothing added, at Γ. Spin–orbit coupling and zero-point motion are left out. Charged cells have Kumagai and Oba's correction, and vertical levels that of Gake et al., both in our own code, with the film's dielectric constants from perturbation theory in r²SCAN, at Γ in one to three of its cells. A carrier that is trapped away from the defect gets a point charge of its own, even in a neutral cell. Where such a neutral has one pair and no spin, the defect's point charge is shifted by the dipole of the ions' moves. With a distant carrier the correction is rough, and can be off by more than the error stated below.", "known_error": "In our tests, mostly on vacancies, H and main-group guests in oxides and nitrides, a site's thermodynamic level in HSE06 moved by 0.05 eV in VASP at the same structures (root mean square), by 0.2 in a cell four times as large, and by 0.2 with 60% more starts, which moved a mean of six sites by 0.1. Most hardly moved, and a few by 1 eV or more. Those starts moved HSE06's vertical levels by 0.4 eV, and formation energies in both HSE06 and r²SCAN by 0.2, apart from two sites in Si₃N₄. Where we compared them, HSE06's gaps of such cells lay from about 1.5 eV under measured ones (SiO₂ and AlN) to about 1 over (Nb₂O₅), so whether a level near an edge is in a real film's gap isn't settled.", "check_against_measurements": "We found no measured level of an identified defect in an amorphous nitride. In HSE06, eleven vertical levels in amorphous oxides were 0.9 eV from measured absorption, photoemission and detrapping energies (root mean square), which misses our bar of 0.6, though an absorption also has the attraction that these leave out. The error in a change was 1.2 eV, against 2.1 for predicting none. HSE06's thermodynamic levels in two silicate glasses failed against redox potentials in melts: under 80% of pairs were in order, and changes were worse than predicting none. A melt compensates each charge and these cells don't, and the errors follow the defect's charge, by about 1 eV for each unit.", "definitions": "A level is the Fermi level at which two relaxed charges are equal in energy, whatever barrier lies between them. A vertical level keeps the atoms of its first charge, and has no attraction between electron and hole. Each method's edges are its own highest filled and lowest empty levels of the same cell with nothing added. They can be tail states, and they and the film's own traps can lie on the miscoordinated atoms that a fast quench leaves. U is the level at which a charge gains an electron less that at which it loses one. It is given only at sites where every carrier is on or beside the defect, and the spin on the Ag changes in both steps with no bond between anions made or broken, so its mean needn't be the difference of the mean levels. A carrier counts as spread if under about half of it lies in a sphere of 15 atoms' volume. So small a cell can't hold a shallow, hydrogen-like state. A state with no unpaired electron is spin-restricted. Some vertical levels' final states were also tried with two unpaired electrons, of parallel or opposed spins, and the lowest that is on or beside the defect counts. Each method has its own state of each charge, which is the lowest that it found before any correction, except that one with a spread carrier has to be 0.7 eV lower to count, and one with a carrier trapped elsewhere 0.5 eV. Charges that weren't tried can be lower, as the film itself can trap further carriers. A bond is any contact within 0.45 Å of the covalent radii's sum that no third atom bridges at over 80°. But two cations, or two anions, that have two N or O neighbours in common count as bonded only if they share a filled orbital near the gap. Formation energies have the Fermi level at the method's own valence edge, and exchange atoms with fcc Ag. They leave out what the glass itself gained, where undoing the defect shows a gain. If the Ag held all the change, its formal valence would be the charge. An atom's spin or share is that in its Voronoi cell. Where a state lists contacts between the film's cations, two that have an N or O neighbour in common appear only if they share a filled orbital near the gap. A real bond can be missing from that list.", "charges_tried": ["+3", "+2", "+1", "0", "−1"], "site": "5 of 6", "place_angstrom": [5.58, 3.21, 7.31], "the_host_cells_atoms_by_number_of_bonds_in_r2scan": {"Hf": {"4": 2, "5": 2, "6": 10, "7": 6}, "N": {"3": 11, "4": 8, "5": 1}, "O": {"2": 23, "3": 24, "4": 3}, "Si": {"4": 20}}, "structure_before_relaxing_made_from_the_r2scan_host": {"lattice_angstrom": [[10.618, -0.481, -0.106], [-0.513, 11.614, -0.284], [-0.089, -0.256, 11.61]], "positions_angstrom": {"Hf1": [6.09, 10.87, 4.7], "Hf2": [5.88, 0.7, 11.68], "Hf3": [9.76, 3.67, 6.21], "Hf4": [1.76, 4.45, 9.17], "Hf5": [2.47, 8.96, 8.69], "Hf6": [9.91, 1.91, 2.24], "Hf7": [1.46, 0.13, 4.27], "Hf8": [2.86, 9.08, 4.97], "Hf9": [1.27, 7.53, 0.09], "Hf10": [4.61, 1.4, 3.72], "Hf11": [6.99, 8.47, 8.68], "Hf12": [1.08, 6.0, 3.4], "Hf13": [9.9, 6.25, 8.95], "Hf14": [1.81, 0.58, 9.73], "Hf15": [5.32, -0.4, 8.41], "Hf16": [8.43, -0.03, 9.3], "Hf17": [5.89, 6.72, 4.88], "Hf18": [1.42, 6.44, 6.51], "Hf19": [10.07, 9.62, 10.82], "Hf20": [10.38, 9.17, 7.0], "N21": [6.14, 7.63, 6.65], "N22": [10.36, 0.13, 10.39], "N23": [6.43, 0.44, 9.86], "N24": [4.68, 5.22, 5.79], "N25": [2.71, 1.22, 2.49], "N26": [1.7, 9.86, 3.48], "N27": [3.56, 3.17, 3.98], "N28": [1.33, 4.07, 2.5], "N29": [8.08, 9.82, 10.1], "N30": [0.23, 5.09, 7.69], "N31": [3.77, 3.9, 9.77], "N32": [4.62, 10.05, 6.0], "N33": [8.84, 2.13, 9.4], "N34": [4.44, 7.88, 3.98], "N35": [3.41, 7.6, 6.94], "N36": [6.13, 10.68, 0.53], "N37": [3.26, 1.52, 11.28], "N38": [-0.24, 3.24, 0.46], "N39": [10.15, 5.33, 4.83], "N40": [0.63, 1.97, 3.83], "O41": [10.26, 7.29, 3.1], "O42": [2.8, 5.41, 7.72], "O43": [8.35, 2.83, 2.98], "O44": [2.47, 7.1, 2.05], "O45": [5.02, 6.34, 1.87], "O46": [7.47, 2.22, 0.49], "O47": [5.77, 5.27, 11.04], "O48": [8.82, 7.84, 8.15], "O49": [6.4, 3.51, 9.19], "O50": [4.63, 1.17, 7.47], "O51": [4.69, 9.06, 8.51], "O52": [9.15, 0.14, 1.98], "O53": [9.87, 9.94, 2.9], "O54": [4.3, 8.8, 1.39], "O55": [5.83, 2.0, 2.27], "O56": [2.04, 4.97, 5.07], "O57": [7.78, 6.66, 4.2], "O58": [4.47, 3.91, 0.88], "O59": [8.12, 3.71, 7.21], "O60": [2.02, 1.0, 7.81], "O61": [5.23, 5.86, 8.55], "O62": [1.74, 7.43, 4.76], "O63": [2.45, 8.1, 10.43], "O64": [8.56, 4.93, 9.47], "O65": [5.99, 1.1, 5.02], "O66": [6.79, 4.5, 1.77], "O67": [2.13, 4.4, -0.09], "O68": [7.2, 9.95, 3.24], "O69": [10.13, 1.73, 6.39], "O70": [0.36, 5.96, 1.21], "O71": [8.37, 9.26, 0.91], "O72": [1.72, 9.71, 6.63], "O73": [3.01, 10.9, 9.09], "O74": [3.08, 0.7, 5.34], "O75": [7.27, -1.31, 8.09], "O76": [9.26, 10.97, 7.5], "O77": [0.87, 5.91, 10.16], "O78": [10.39, 10.8, 5.43], "O79": [0.55, 10.12, 9.12], "O80": [3.05, 3.07, 6.58], "O81": [-0.44, 8.03, 10.62], "O82": [4.67, 10.92, 3.02], "O83": [0.99, 2.65, 9.65], "O84": [9.69, 7.99, 5.55], "O85": [0.76, 7.8, 7.92], "O86": [1.76, -0.21, 0.22], "O87": [0.51, 9.14, 1.12], "O88": [6.41, 8.04, 10.59], "O89": [8.33, -0.1, 5.69], "O90": [3.76, 11.34, 0.65], "Si91": [7.13, 2.93, 1.91], "Si92": [9.35, 6.81, 4.5], "Si93": [3.2, 1.47, 6.83], "Si94": [5.55, 5.13, 0.95], "Si95": [10.17, 1.83, 10.39], "Si96": [4.04, 7.54, 2.38], "Si97": [8.38, 10.25, 2.23], "Si98": [0.35, 9.21, 2.73], "Si99": [4.81, 8.63, 6.88], "Si100": [9.75, 0.18, 6.35], "Si101": [8.0, 3.52, 8.86], "Si102": [7.07, 9.29, 11.37], "Si103": [0.84, 4.42, 0.93], "Si104": [4.27, 6.06, 7.24], "Si105": [4.78, 10.32, 1.49], "Si106": [3.4, 3.22, 11.27], "Si107": [2.08, 2.71, 3.21], "Si108": [3.43, 4.12, 5.36], "Si109": [5.3, 4.61, 9.61], "Si110": [2.92, 0.67, 0.92], "Ag111": [5.58, 3.21, 7.31]}}, "gap_in_hse06_ev": 4.62, "gap_in_r2scan_ev": 3.65, "levels": [{"charges": "+3/+2", "above_valence_edge_in_hse06_ev": null, "below_conduction_edge_in_hse06_ev": null, "notes_on_hse06": ["Here there is no value, as our model of point charges can't reliably place the carriers of charge +3."]}, {"charges": "+2/+1", "above_valence_edge_in_hse06_ev": 0.39, "below_conduction_edge_in_hse06_ev": 4.23, "above_valence_edge_in_r2scan_ev": -0.1, "notes_on_hse06": ["Here a carrier lies mainly on the film's atoms beyond the defect's first neighbours at charge +2, in a trap that the film has anyway or that the defect made."]}, {"charges": "+1/0", "above_valence_edge_in_hse06_ev": 3.45, "below_conduction_edge_in_hse06_ev": 1.17, "above_valence_edge_in_r2scan_ev": 2.75}, {"charges": "0/−1", "above_valence_edge_in_hse06_ev": 3.34, "below_conduction_edge_in_hse06_ev": 1.28, "above_valence_edge_in_r2scan_ev": 2.63}, {"charges": "+3/+1", "above_valence_edge_in_hse06_ev": null, "below_conduction_edge_in_hse06_ev": null, "notes_on_hse06": ["Here there is no value, as our model of point charges can't reliably place the carriers of charge +3."]}, {"charges": "+1/−1", "above_valence_edge_in_hse06_ev": 3.4, "below_conduction_edge_in_hse06_ev": 1.22, "above_valence_edge_in_r2scan_ev": 2.69}], "vertical_levels": [{"from_charge": "0", "to_charge": "+1", "above_valence_edge_in_hse06_ev": 2.02, "below_conduction_edge_in_hse06_ev": 2.6}, {"from_charge": "0", "to_charge": "−1", "above_valence_edge_in_hse06_ev": 4.22, "below_conduction_edge_in_hse06_ev": 0.4}, {"from_charge": "−1", "to_charge": "0", "above_valence_edge_in_hse06_ev": 2.41, "below_conduction_edge_in_hse06_ev": 2.21}], "u_by_charge_in_hse06_ev": {"0": -0.11}, "states_in_hse06": [{"charge": "+3", "unpaired_electrons": 0, "carriers": "some trapped elsewhere in the film", "lowest_of_the_charges_tried_at_fermi_levels": "unknown, as one charge has no reliable energy", "bonds_of_the_added_Ag": "O at 2.32, O at 2.34, N at 2.41 Å", "new_bonds_between_anions": ["N22–N29 at 1.49 Å"], "trapped_pairs": [{"what": "two holes, in a new bond", "mainly_on": [{"atom": "N22", "from_the_added_atom_angstrom": 6.7, "bonds": "N at 1.49, Si at 1.79, Hf at 2.26, Hf at 2.34, Hf at 2.73 Å"}, {"atom": "N29", "from_the_added_atom_angstrom": 6.7, "bonds": "N at 1.49, Si at 1.79, Hf at 2.04, Hf at 2.16 Å"}]}], "unpaired_electrons_tried_in_either_method": [0, 2], "starts": {"HSE06": 2, "r²SCAN": 18}, "largest_force_ev_per_angstrom": 0.05, "relaxed_positions_of_atoms_that_moved_over_0.15_angstrom": {"Hf2": [5.78, 0.78, 11.59], "Hf4": [1.68, 4.3, 9.16], "Hf6": [9.9, 2.0, 2.39], "Hf11": [6.99, 8.34, 8.43], "Hf16": [8.33, 0.12, 9.08], "Hf19": [10.24, 9.49, 10.94], "N22": [9.96, 0.0, 10.64], "N29": [8.45, 10.52, 10.31], "N36": [6.16, 10.86, 0.56], "O46": [7.36, 2.29, 0.4], "O52": [9.15, 0.23, 2.14], "O67": [2.04, 4.26, -0.11], "O71": [8.48, 9.45, 0.87], "O83": [0.85, 2.4, 9.81], "O88": [6.83, 8.53, 10.41], "O89": [8.28, -0.05, 5.86], "Si95": [9.98, 1.79, 10.53], "Si102": [7.25, 9.72, 11.38], "Ag111": [6.01, 3.13, 6.27]}}, {"charge": "+2", "unpaired_electrons": 1, "carriers": "some trapped elsewhere in the film", "lowest_of_the_charges_tried_at_fermi_levels": "unknown, as one charge has no reliable energy", "formation_energy_in_r2scan_ev": -0.84, "correction_included_in_hse06_ev": 1.03, "bonds_of_the_added_Ag": "O at 2.33, O at 2.34, N at 2.38 Å", "atoms_with_most_spin": [{"atom": "N22", "spin": 0.78, "from_the_added_atom_angstrom": 6.7, "bonds": "Si at 1.75, Hf at 2.24, Hf at 2.27, Hf at 2.43 Å"}], "other_minima": [{"uncorrected_energy_over_this_in_hse06_ev": 1.68, "unpaired_electrons": 1}], "unpaired_electrons_tried_in_either_method": [1], "starts": {"HSE06": 2, "r²SCAN": 15}, "largest_force_ev_per_angstrom": 0.015, "relaxed_positions_of_atoms_that_moved_over_0.15_angstrom": {"N21": [6.04, 7.51, 6.7], "O52": [9.26, 0.11, 1.82], "O68": [7.27, 10.18, 3.31], "O89": [8.23, 0.05, 5.94], "Ag111": [6.04, 3.21, 6.25]}}, {"charge": "+1", "unpaired_electrons": 0, "carriers": "on or beside the defect", "lowest_of_the_charges_tried_at_fermi_levels": "unknown, as one charge has no reliable energy", "formation_energy_in_r2scan_ev": -0.95, "correction_included_in_hse06_ev": 0.42, "bonds_of_the_added_Ag": "O at 2.34, O at 2.36, N at 2.42 Å", "unpaired_electrons_tried_in_either_method": [0, 2], "starts": {"HSE06": 1, "r²SCAN": 12}, "largest_force_ev_per_angstrom": 0.027, "relaxed_positions_of_atoms_that_moved_over_0.15_angstrom": {"Ag111": [6.02, 3.14, 6.33]}}, {"charge": "0", "unpaired_electrons": 1, "carriers": "on or beside the defect", "lowest_of_the_charges_tried_at_fermi_levels": "unknown, as one charge has no reliable energy", "formation_energy_in_r2scan_ev": 1.8, "bonds_of_the_added_Ag": "O at 2.37, N at 2.45 Å", "atoms_with_most_spin": [{"atom": "Ag111", "spin": 0.4}, {"atom": "Hf17", "spin": 0.12, "from_the_added_atom_angstrom": 3.0, "bonds": "O at 2.00, N at 2.03, N at 2.08, N at 2.20 Å"}], "unpaired_electrons_tried_in_either_method": [1], "starts": {"HSE06": 1, "r²SCAN": 13}, "largest_force_ev_per_angstrom": 0.03, "relaxed_positions_of_atoms_that_moved_over_0.15_angstrom": {"O57": [7.8, 6.87, 4.15], "Ag111": [6.58, 3.77, 5.49]}}, {"charge": "−1", "unpaired_electrons": 0, "carriers": "on or beside the defect", "lowest_of_the_charges_tried_at_fermi_levels": "unknown, as one charge has no reliable energy", "formation_energy_in_r2scan_ev": 4.43, "correction_included_in_hse06_ev": -0.12, "bonds_of_the_added_Ag": "Hf at 2.85, Hf at 2.92 Å", "unpaired_electrons_tried_in_either_method": [0], "starts": {"HSE06": 1, "r²SCAN": 15}, "largest_force_ev_per_angstrom": 0.032, "relaxed_positions_of_atoms_that_moved_over_0.15_angstrom": {"Hf3": [9.49, 3.72, 6.17], "Hf18": [1.25, 6.45, 6.49], "N24": [4.51, 5.27, 5.8], "N30": [0.06, 5.15, 7.68], "O42": [2.66, 5.47, 7.72], "O47": [5.58, 5.41, 11.03], "O49": [6.36, 3.54, 9.4], "O56": [1.89, 4.92, 5.1], "O57": [7.81, 7.01, 4.13], "O59": [8.04, 3.62, 7.44], "O66": [6.83, 4.52, 1.59], "O69": [9.97, 1.79, 6.3], "Si101": [7.96, 3.52, 9.07], "Ag111": [6.72, 3.93, 5.26]}}]}